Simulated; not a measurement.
{"formula": "Mg6IrPd5", "space_group": "Cmmm", "property": "orbital make-up of the electronic states", "method": {"name": "r²SCAN, with Löwdin's projections of the states", "program": "our DFT code", "known_error": "In our tests on 61 crystals, our DFT code and VASP agreed within 0.05 eV on a centre and 1 point on a share nine times in ten, but another choice of orbitals often changes a share by 10 to 60% of itself, and typically moves a centre by 0.1 eV, or by 0.3 for an early metal's d and 0.7 for a metal's p."}, "notes": ["Our DFT code projects the states on free atoms' orbitals, made orthogonal by Löwdin's method, and our own script averages over energy, so counts and shares are approximate.", "A shell's centre is the mean energy of the middle 80% of its filled states, over all its element's atoms, and its marks are the means around their 10% and 90% points. Its count includes its share of the bonds, so a formally empty shell has one too.", "Energies are from the Fermi level, and states are counted down to −12 eV. A shell may have gaps between its marks, so its centre is a mean and needn't be a level. Weight in a distant band can pull a mark far out, and the centre too.", "Densities of states are of both spins, and are converged to about 5%, except beside narrow peaks and in dips. Those at the Fermi level are averaged over about 0.1 eV, so beside a steep edge they take in its tail.", "These states are calculated without spin–orbit coupling, which would split Ir 5d."], "caution": "Some of these results are doubtful; see the notes after them.", "values": {"filled_shells": {"Ir 5d": {"electrons_per_atom": 8.7, "centre_eV": -2.26, "lower_mark_eV": -4.1, "upper_mark_eV": -1.3}, "Pd 4d": {"electrons_per_atom": 9.6, "centre_eV": -3.3, "lower_mark_eV": -4.5, "upper_mark_eV": -2.1}}, "states_at_the_fermi_level_per_eV_per_atom": 0.3, "mean_states_per_eV_per_atom_in_ranges_from_the_fermi_level": {"−1.5 to 0 eV": 0.31, "−0.3 to 0 eV": 0.25, "0 to 0.3 eV": 0.33, "0 to 1.5 eV": 0.32}, "shares_at_the_fermi_level_percent": {"Pd 4d": 24, "Ir 5d": 7, "the rest": 69}, "states_at_the_fermi_level_per_eV_per_atom_of_its_element": {"Ir 5d": 0.25, "Pd 4d": 0.17}}, "structure": {"cell": {"a": 4.439, "b": 13.31, "c": 6.275}, "sites": [["Mg", "4k", 0, 0, 0.2454], ["Mg", "8n", 0, 0.3355, 0.2472], ["Ir", "2b", 0.5, 0, 0], ["Pd", "2c", 0.5, 0, 0.5], ["Pd", "4i", 0, 0.1675, 0], ["Pd", "4j", 0, 0.1689, 0.5]], "relaxed_in": "r²SCAN", "starting_structure": "a calculated one from the Alexandria database"}, "ground_state": {"method": "r²SCAN", "program": "our DFT code", "energy_above_hull_meV_per_atom": 0, "magnetic_order": "none"}, "notes_on_the_results": {"notes": ["Within 1.5 eV of the Fermi level the density of states, per eV and atom and averaged over about 0.1 eV, is highest (0.73) at the lower end of that range. Within 1.5 eV of the Fermi level it is lowest (0.20) at −0.50 eV.", "The rest of the states lies in shells that aren't named, such as most elements' outer s, or in no orbital, as between the atoms. At the Fermi level it is so large that the named shells are a poor description. Most metals' empty p shells aren't projected on, so their neighbours' counts and shares take in part of that weight."]}, "run_times": {"this_property": ["Our DFT code, r²SCAN single point with density of states (12 atoms, 486 k-points, 2,816-point k-mesh for the density of states): 44 s on 16 vCPUs (AMD EPYC)."]}}